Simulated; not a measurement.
{"material": "amorphous Ta₆₂Si₃₈ oxide", "family": "optical oxide films and glasses", "design": {"base": "Ta", "second": "Si", "second_percent": 38, "third": null, "third_percent": 0, "fourth": null, "fourth_percent": 0}, "nominal_atomic_percent": {"O": 69.79, "Si": 11.48, "Ta": 18.73}, "method": "The learned potential PET-MAD-S 1.6 cooled 6 melts of about 96 atoms (starting temperature 4200 to 4500 K) at 93 to 99 K/ps, with its pressure corrected to DFT's, to 45% of their starting temperature, and then to 300 K in a few ps. r²SCAN+rVV10 then relaxed each glass's atoms and volume at 0 K. Springs kept the hot anions from pairing. So fast a quench leaves more disorder than a real glass has, and the composition may really crystallise or unmix. VASP then calculated the cells in r²SCAN+rVV10 at one k-point, without spin. A cell counts as relaxed if no force is over 0.15 eV/Å. A learned potential proposes how the ions follow a strain or a field, and directions in which it slides are pinned. That can leave one cell's modulus a fifth too high. The moduli are Voigt's averages, an upper bound. Neighbours are counted within 1.32 times the cation's usual distance to its three nearest anions, and their means are over the cations. The mean bond length averages each kind of bond's median. The formation energy is from the elements' crystals and molecules, whose runs had their own cutoff and k-meshes, with no correction. The electrons' responses are plain r²SCAN's. The spectrum is of independent electrons on a finer mesh, with the empty bands raised by HSE06's shift. Tauc's line is fitted where α is 30,000 to 200,000 per cm, and no gap is given where it ends well below the cells' lowest transitions. The index is at 633 nm, from ε∞ in a finite field, with that spectrum's dispersion.", "check_against_measurements": {"summary": "Against measurements on dense films and bulk glasses of oxides and oxynitrides, this method's mean error, and its root-mean-square error in a change, were: density 1% low and 5% (45 cases); Young's modulus 18% low and 21% (29 cases); index 1% high and 3% (34 cases); dielectric constant κ 3% low and 37% (76 cases); Tauc gap 13% low and 23% (31 cases, and 1 with no value). Over amorphous materials of all sorts, they were 1% high and 2% for 50 bond lengths, and 1% high and 13% for 53 coordination numbers. No formation energy or thermal conductivity was compared.", "properties": {"density": {"bar": "met", "least_change_taken_as_resolved": "12%"}, "Young's modulus": {"bar": "missed, with an error in a change of 21% (23% among films), against a bar of 11% and 64% for predicting no change", "least_change_taken_as_resolved": "26%"}, "refractive index": {"bar": "missed, with an error in a change of 4.1% among films, against a bar of 3.5% and 19% for predicting no change", "least_change_taken_as_resolved": "7%"}, "dielectric constant κ": {"bar": "missed, with an error in a change of 37% (45% among films), against a bar of 15% and 90% for predicting no change", "least_change_taken_as_resolved": "57%"}, "Tauc gap": {"bar": "missed, with an error in a change of 23%, against a bar of 9% and 39% for predicting no change", "least_change_taken_as_resolved": "26%"}, "mean bond length": {"bar": "missed, with an error in a change of 2.7% among films, against a bar of 2% and 22% for predicting no change", "least_change_taken_as_resolved": "4%"}, "mean coordination number": {"bar": "missed, with an error in a change of 13% (15% among films), against a bar of 10% and 69% for predicting no change", "least_change_taken_as_resolved": "17%"}}}, "density_g_per_cm3": {"mean": 5.606, "standard_error": 0.078, "cells": 6}, "youngs_modulus_gpa": {"mean": 76.404, "standard_error": 2.593, "cells": 6}, "refractive_index": {"mean": 1.867, "standard_error": 0.018, "cells": 4}, "static_dielectric_constant": {"mean": 11.137, "standard_error": 0.695, "cells": 4}, "tauc_gap_ev": {"mean": 4.897, "standard_error": 0.047, "cells": 4}, "mean_coordination": {"mean": 4.891, "standard_error": 0.033, "cells": 6}, "mean_bond_length_angstrom": {"mean": 1.837, "standard_error": 0.004, "cells": 6}, "formation_energy_ev_per_atom": {"mean": -2.995, "standard_error": 0.007, "cells": 6}, "reuss_lower_bound_on_youngs_modulus_gpa": 61.165, "neighbours": {"O": {"Si": {"number": 0.657, "median_distance_angstrom": 1.62}, "Ta": {"number": 1.46, "median_distance_angstrom": 1.935}}, "Si": {"O": {"number": 4.0, "median_distance_angstrom": 1.62}}, "Ta": {"O": {"number": 5.435, "median_distance_angstrom": 1.935}}}, "spectrum": {"note": "Near and below the gap it includes the defect states that so fast a quench leaves.", "photon_energy_ev": [3.9, 4.4, 4.9, 5.4, 5.9, 6.4, 6.9, 7.4, 7.9], "epsilon_2": [0.0, 0.001, 0.048, 0.488, 1.781, 3.24, 3.912, 3.704, 3.271]}, "notes_on_the_results": {"remarks": ["HSE06's highest filled and lowest empty levels at Γ, which may be a defect's, lie 4.68, 4.26, 4.88, 5.05 eV apart in the cells. It puts the six levels on each side of the gap 1.09 eV further apart, on average, than r²SCAN does.", "Tauc's line is fitted to the cells' mean r²SCAN spectrum of independent electrons, raised by that much, where α is 30,000 to 200,000 cm⁻¹. α first reaches 10,000 cm⁻¹ at 5.05 eV and 100,000 cm⁻¹ at 5.60 eV.", "The cells' own indices are 1.919, 1.852, 1.853, 1.843, and those cells' mean density is 5.568 g/cm³."]}, "run_times": ["melt and quench on the learned potential PET-MAD-S 1.6 (with VASP's single points, to correct its pressure), 6 runs (96 atoms): 4,635 to 9,447 s each on 4 vCPUs (AMD EPYC).", "r²SCAN+rVV10 relaxation in VASP, 6 runs (96 atoms): 277 to 1,015 s each on 16 vCPUs (AMD EPYC, Intel Xeon).", "r²SCAN response to a field in VASP, 4 runs (96 atoms): 1,302 to 2,340 s each on 16 vCPUs (AMD EPYC, Intel Xeon).", "r²SCAN+rVV10 force constants in VASP, 4 runs (96 atoms): 467 to 1,002 s each on 16 vCPUs (AMD EPYC, Intel Xeon).", "r²SCAN+rVV10 elastic constants in VASP, 6 runs (96 atoms): 687 to 1,251 s each on 16 vCPUs (AMD EPYC, Intel Xeon).", "HSE06 levels in VASP, 4 runs (96 atoms): 182 to 342 s each on 16 vCPUs (AMD EPYC, Intel Xeon).", "r²SCAN optical spectrum in VASP, 4 runs (96 atoms): 544 to 1,192 s each on 16 vCPUs (AMD EPYC, Intel Xeon).", "r²SCAN response to a field in VASP (again, by damped steps, as the Born charges had missed their sum rule), 2 runs (96 atoms): 2,467 to 3,139 s each on 16 vCPUs (AMD EPYC, Intel Xeon)."]}